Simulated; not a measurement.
{"material": "amorphous SiO₂/largely crystalline HfO₂ with an oxide layer of 50% Ba and 50% Li", "family": "dipole layers between amorphous silica and largely crystalline hafnia", "design": {"dopant": "Li", "codopant": "Ba", "share": 50}, "added_cations_1e14_per_cm2": {"Ba": 3.63, "Li": 3.63}, "method": "Learned potentials made this structure. NEP89 quenched the two films, and PET-MAD relaxed them, and then, with every mass set to 25 u, melted the middle of the stack at 5000 K, held it at 3200 K for 4.5 ps, cooled it to 1400 K in 9 ps and then to 100 K, and relaxed it. r²SCAN at 500 eV (PAW, Γ point, dipole correction) then relaxed it for up to 12 steps, towards 0.12 eV/Å. Atoms tagged 0 stayed where the potentials put them, and those tagged 2 moved as one body. The undoped stacks' and crystalline oxides' values were calculated beforehand in the DFT code, with the same PAW files. A threshold shift is the vacuum step of a blank, which is the same stack with a layer of HfO₂, less this stack's.", "check_against_measurements": "This method missed its check: for six elements, differences between mean shifts were 0.32 V off, where 0.25 was allowed and predicting no change gives 0.44. That supports a large change's direction, and not its size. The other quantities are unchecked. No measured shift was compared for Ba. No measured shift was compared for Li.", "limits": "There is no silicon channel, gate metal or fixed charge, and the layer was put at the interface by hand. The potentials have no explicit long-range electrostatics. PET-MAD's energies favour large dipoles more than r²SCAN's do, so it probably exaggerates differences between layers. The slab's free faces can set its gap. The melt's height is fixed by an assumed volume for each oxide, which the added thickness mostly repeats.", "note": "This is one small glass. Its step scatters from glass to glass by 0.6 to 1.2 V, depending on the layer, so only the mean of many is a prediction. A state's shares are as the DFT code divides it among the atoms, and another division would give other shares.", "zero_of_the_shifts": "The blank only adds HfO₂ to HfO₂, which should shift nothing, yet its vacuum step lies 0.26 ± 0.05 V from that of the stack with no layer, for an unknown cause. So the zero of these shifts is unsure by about that much, and those from the blank were mostly more negative than the measured ones.", "threshold_shift_of_all_cells_V": {"mean": -1.158, "standard_error": 0.077, "cells": 126, "mean_from_the_stack_with_no_layer": -0.893}, "r2SCAN": {"vacuum_step_hafnia_less_silica_eV": -0.714, "slab_gap_eV": 3.952, "highest_filled_state_shares": {"O": 0.94, "Si": 0.03, "Hf": 0.0, "Li": 0.01, "Ba": 0.01}, "lowest_empty_state_shares": {"O": 0.44, "Si": 0.01, "Hf": 0.3, "Li": 0.01, "Ba": 0.24}, "threshold_shift_V": -0.054, "largest_force_left_eV_per_angstrom": 0.059, "dopants": {"Ba": {"effective_coordination_number": 5.68, "oxygen_bond_angstrom": 2.727, "share_of_its_oxygens_on_Si": 0.75, "share_of_its_oxygens_on_Hf": 0.4}, "Li": {"effective_coordination_number": 3.13, "oxygen_bond_angstrom": 1.965, "share_of_its_oxygens_on_Si": 0.79, "share_of_its_oxygens_on_Hf": 0.36}}, "Si_O_Si_bridges": 42, "oxygens_on_one_Si": 12, "O_O_bonds": 0}, "structure_from_the_learned_potentials": {"cell_angstrom": [10.5, 10.5, 28.0], "elements": "O Si Si O O Si Si O O Si O O O O O O Si Si O O O O O Si O O O O O Si O O Si Si Si O O O O O Si O Si O O Si O Si O O O O O O Si Si Si O Si O Si O O O O O Si Si Si O O O O O Hf O O O O O Hf O Hf O Hf O O O O Hf O O O O O Hf O Hf Hf O Hf O O Hf Hf O O O O Hf O O Hf O O Hf Hf O Hf Hf O Hf Hf O O O Hf O O O O Hf O Hf O O Hf Hf O O O O O O O Li O O Ba Ba Li O O Ba Ba O Li Li", "tags": "10001001011011011111001100001111101001110010110010011001110010110010011122221221212122121122222112222121121211221221121211111121211221122211111111111111111111", "positions_angstrom": [[1.368, 2.954, 10.666], [0.858, 0.258, 6.484], [0.683, 7.931, 6.137], [0.767, 7.976, 7.767], [7.14, 1.568, 13.111], [5.648, 7.048, 6.391], [1.409, 3.101, 6.55], [7.337, 5.214, 11.624], [6.904, 7.275, 5.339], [4.069, 4.769, 13.851], [10.293, 8.427, 12.723], [8.52, 2.298, 8.012], [4.693, 4.94, 15.361], [6.15, 9.323, 12.146], [2.857, 6.079, 7.856], [0.454, 6.402, 14.226], [0.841, 4.946, 13.655], [8.332, 1.312, 12.099], [8.51, 7.684, 11.124], [2.11, 8.98, 9.857], [10.346, 3.455, 6.291], [1.143, 9.414, 5.603], [1.524, 1.66, 14.177], [9.482, 8.924, 11.373], [4.306, 6.373, 5.735], [8.108, 4.556, 6.79], [7.948, 8.412, 7.424], [8.141, 2.042, 5.539], [6.649, 9.53, 9.437], [8.142, 2.974, 9.47], [0.333, 4.86, 12.119], [1.019, 5.391, 9.669], [3.096, 8.296, 10.963], [8.178, 8.204, 5.803], [5.932, 8.759, 10.691], [1.36, 10.481, 8.007], [1.685, 6.778, 5.609], [3.46, 1.573, 9.744], [4.387, 9.069, 10.283], [8.296, 6.838, 13.956], [8.206, 0.493, 6.092], [6.148, 6.028, 7.539], [0.363, 4.232, 10.625], [6.993, 0.261, 7.187], [4.553, 6.058, 13.03], [9.733, 7.491, 14.03], [1.627, 2.932, 8.137], [8.802, 3.104, 6.616], [10.171, 9.271, 9.921], [5.395, 8.51, 7.12], [6.852, 3.969, 9.042], [9.435, 3.813, 10.004], [3.153, 6.717, 10.499], [9.749, 0.4, 6.607], [2.838, 5.842, 6.262], [2.533, 2.823, 9.515], [7.625, 6.426, 10.649], [6.123, 7.142, 10.49], [6.639, 9.308, 7.856], [1.596, 1.596, 5.916], [0.002, 2.153, 14.137], [2.412, 4.269, 5.977], [2.926, 8.736, 12.461], [7.826, 1.901, 10.625], [9.667, 7.594, 5.613], [8.064, 9.692, 5.098], [2.605, 5.654, 9.401], [0.899, 9.18, 8.858], [7.376, 5.182, 8.108], [8.204, 6.112, 9.139], [9.681, 2.052, 12.705], [3.392, 4.243, 9.641], [4.515, 6.634, 21.091], [4.185, 8.383, 22.902], [3.037, 10.134, 22.476], [6.994, 4.884, 22.856], [8.435, 4.892, 19.089], [9.438, 8.386, 22.899], [7.037, 10.137, 20.896], [8.4, 8.376, 18.93], [0.373, 1.384, 21.369], [0.71, 3.169, 17.2], [5.63, 4.883, 21.377], [8.691, 6.551, 17.188], [3.04, 3.133, 22.473], [1.742, 4.889, 22.852], [3.174, 1.352, 19.033], [7.043, 6.628, 20.894], [3.412, 10.097, 17.118], [7.312, 10.139, 18.74], [4.513, 3.134, 21.083], [4.511, 10.136, 21.091], [9.764, 6.637, 21.086], [1.74, 1.384, 22.842], [9.437, 4.889, 22.902], [1.972, 10.137, 18.742], [3.388, 2.977, 17.076], [8.293, 6.634, 22.479], [5.628, 1.386, 21.381], [9.435, 1.38, 22.897], [8.291, 3.135, 22.484], [5.922, 6.775, 17.226], [1.787, 3.138, 20.89], [2.039, 3.107, 18.731], [4.63, 4.917, 17.376], [7.043, 3.134, 20.898], [3.146, 4.856, 18.82], [9.763, 3.138, 21.094], [0.626, 1.39, 19.156], [9.84, 1.43, 17.437], [9.757, 10.134, 21.081], [6.996, 8.384, 22.848], [9.873, 4.898, 17.654], [1.787, 10.131, 20.889], [1.792, 6.633, 20.889], [7.277, 3.166, 18.745], [7.285, 6.622, 18.738], [4.182, 1.388, 22.902], [4.602, 8.407, 17.741], [3.039, 6.633, 22.477], [3.151, 8.429, 19.117], [4.629, 1.368, 17.646], [2.043, 6.642, 18.741], [5.887, 3.065, 17.267], [0.651, 4.857, 19.239], [9.878, 8.546, 15.284], [0.378, 4.888, 21.375], [0.68, 10.137, 17.193], [1.744, 8.386, 22.846], [8.395, 1.409, 18.917], [0.622, 8.403, 19.166], [8.291, 10.133, 22.478], [6.994, 1.388, 22.857], [9.858, 8.334, 17.461], [5.901, 8.4, 19.274], [4.184, 4.88, 22.896], [0.377, 8.387, 21.371], [5.626, 8.385, 21.377], [3.445, 6.782, 17.207], [5.883, 1.364, 19.238], [5.892, 4.912, 19.125], [8.665, 10.138, 17.157], [0.665, 6.603, 17.286], [2.397, 4.623, 13.995], [9.674, 1.376, 15.303], [5.274, 5.494, 11.399], [8.769, 10.279, 11.846], [8.685, 3.244, 17.188], [4.73, 1.237, 12.063], [5.955, 7.743, 14.123], [2.115, 3.022, 15.586], [10.465, 3.805, 14.462], [5.892, 10.116, 17.255], [1.754, 9.628, 14.629], [7.336, 4.069, 13.942], [4.712, 3.45, 13.199], [8.829, 10.213, 15.283], [3.376, 10.374, 9.144]]}, "structure_after_r2SCAN": {"cell_angstrom": [10.5, 10.5, 28.0], "elements": "O Si Si O O Si Si O O Si O O O O O O Si Si O O O O O Si O O O O O Si O O Si Si Si O O O O O Si O Si O O Si O Si O O O O O O Si Si Si O Si O Si O O O O O Si Si Si O O O O O Hf O O O O O Hf O Hf O Hf O O O O Hf O O O O O Hf O Hf Hf O Hf O O Hf Hf O O O O Hf O O Hf O O Hf Hf O Hf Hf O Hf Hf O O O Hf O O O O Hf O Hf O O Hf Hf O O O O O O O Li O O Ba Ba Li O O Ba Ba O Li Li", "tags": "10001001011011011111001100001111101001110010110010011001110010110010011122221221212122121122222112222121121211221221121211111121211221122211111111111111111111", "positions_angstrom": [[1.326, 2.963, 10.653], [0.858, 0.258, 6.484], [0.683, 7.931, 6.137], [0.767, 7.976, 7.767], [7.113, 1.428, 13.092], [5.648, 7.048, 6.391], [1.409, 3.101, 6.55], [7.278, 5.193, 11.585], [6.904, 7.275, 5.339], [3.986, 4.697, 13.581], [10.302, 8.364, 12.476], [8.52, 2.298, 8.012], [4.659, 5.187, 15.007], [6.069, 9.237, 12.061], [2.857, 6.079, 7.856], [0.466, 6.505, 14.096], [0.79, 5.059, 13.472], [8.246, 1.29, 11.991], [8.353, 7.742, 11.047], [2.001, 9.143, 9.993], [10.346, 3.455, 6.291], [1.143, 9.414, 5.603], [1.394, 1.736, 13.917], [9.409, 8.919, 11.223], [4.306, 6.373, 5.735], [8.108, 4.556, 6.79], [7.948, 8.412, 7.424], [8.141, 2.042, 5.539], [6.622, 9.523, 9.429], [8.09, 2.943, 9.455], [0.317, 5.031, 11.931], [0.924, 5.303, 9.472], [3.043, 8.313, 10.939], [8.178, 8.204, 5.803], [5.866, 8.678, 10.605], [1.36, 10.481, 8.007], [1.685, 6.778, 5.609], [3.458, 1.598, 9.738], [4.327, 8.982, 10.15], [8.318, 6.747, 13.764], [8.206, 0.493, 6.092], [6.148, 6.028, 7.539], [0.306, 4.225, 10.533], [6.993, 0.261, 7.187], [4.432, 5.821, 12.552], [9.688, 7.519, 13.819], [1.627, 2.932, 8.137], [8.802, 3.104, 6.616], [10.058, 9.25, 9.766], [5.395, 8.51, 7.12], [6.852, 3.969, 9.042], [9.37, 3.753, 10.013], [2.884, 6.779, 10.44], [9.749, 0.4, 6.607], [2.838, 5.842, 6.262], [2.515, 2.841, 9.528], [7.572, 6.403, 10.616], [6.058, 7.07, 10.359], [6.639, 9.308, 7.856], [1.596, 1.596, 5.916], [-0.101, 2.276, 13.851], [2.412, 4.269, 5.977], [3.035, 8.742, 12.453], [7.653, 1.857, 10.554], [9.667, 7.594, 5.613], [8.064, 9.692, 5.098], [2.506, 5.65, 9.365], [0.899, 9.18, 8.858], [7.376, 5.182, 8.108], [8.222, 6.092, 9.131], [9.565, 2.167, 12.438], [3.348, 4.28, 9.675], [4.337, 6.893, 20.673], [4.006, 8.642, 22.484], [2.858, 10.393, 22.058], [6.815, 5.143, 22.438], [8.258, 5.136, 18.683], [9.26, 8.646, 22.481], [6.858, 10.396, 20.478], [8.213, 8.631, 18.561], [0.194, 1.643, 20.952], [0.525, 3.39, 16.828], [5.451, 5.142, 20.96], [8.504, 6.807, 16.815], [2.861, 3.392, 22.056], [1.563, 5.148, 22.434], [3.005, 1.608, 18.607], [6.864, 6.887, 20.476], [3.221, 10.351, 16.689], [7.121, 10.393, 18.33], [4.334, 3.393, 20.665], [4.332, 10.396, 20.674], [9.585, 6.896, 20.668], [1.562, 1.643, 22.424], [9.259, 5.148, 22.485], [1.803, 10.397, 18.341], [3.234, 3.278, 16.695], [8.114, 6.893, 22.061], [5.449, 1.645, 20.963], [9.257, 1.639, 22.48], [8.112, 3.394, 22.066], [5.75, 7.045, 16.807], [1.609, 3.397, 20.472], [1.864, 3.369, 18.333], [4.441, 5.17, 17.008], [6.864, 3.394, 20.48], [2.962, 5.126, 18.439], [9.585, 3.397, 20.676], [0.46, 1.634, 18.763], [9.668, 1.658, 17.064], [9.578, 10.393, 20.663], [6.818, 8.643, 22.43], [9.693, 5.152, 17.257], [1.609, 10.39, 20.471], [1.613, 6.893, 20.472], [7.104, 3.417, 18.324], [7.106, 6.882, 18.331], [4.003, 1.648, 22.484], [4.422, 8.67, 17.32], [2.861, 6.892, 22.059], [2.981, 8.688, 18.694], [4.46, 1.63, 17.228], [1.864, 6.904, 18.335], [5.742, 3.297, 16.826], [0.474, 5.109, 18.827], [9.717, 8.709, 14.955], [0.2, 5.147, 20.957], [0.483, 10.386, 16.82], [1.565, 8.645, 22.428], [8.217, 1.669, 18.509], [0.454, 8.664, 18.771], [8.112, 10.392, 22.06], [6.815, 1.647, 22.439], [9.661, 8.591, 17.102], [5.716, 8.658, 18.85], [4.005, 5.139, 22.479], [0.198, 8.647, 20.953], [5.447, 8.644, 20.96], [3.265, 7.027, 16.789], [5.704, 1.635, 18.818], [5.714, 5.161, 18.699], [8.464, 10.366, 16.768], [0.477, 6.862, 16.909], [2.321, 4.638, 13.806], [9.481, 1.565, 14.977], [5.302, 5.24, 11.07], [8.769, 10.285, 11.766], [8.489, 3.512, 16.745], [4.688, 1.082, 12.034], [5.866, 7.449, 13.879], [2.002, 3.151, 15.213], [10.368, 3.912, 14.196], [5.702, 10.387, 16.852], [1.64, 9.712, 14.41], [7.258, 3.91, 14.018], [4.588, 3.243, 13.265], [8.527, 10.436, 14.857], [3.301, 10.418, 9.108]]}, "run_times": ["melt and quench of 2 cells with the learned potential PET-MAD, 64 runs (158 atoms): 1,966 to 4,964 s each on 4 vCPUs (AMD EPYC, Intel Xeon).", "r²SCAN relaxation, 126 runs (158 atoms): 101 to 1,729 s each on 16 vCPUs (AMD EPYC, Intel Xeon).", "HSE06 single point, 4 runs (158 atoms): 410 to 620 s each on 16 vCPUs (AMD EPYC)."]}